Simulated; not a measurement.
{"formula": "TaNb2In", "space_group": "P4/mmm", "property": "electric field gradients and quadrupole couplings", "method": {"name": "r²SCAN", "program": "dft", "known_error": "In our tests on 74 crystals, 83 quadrupole couplings of various elements lay typically 10% from the measured ones, and within 25% four times in five, though small ones can be far off."}, "notes": ["The gradients are for atoms at rest. Vzz is the tensor's principal value of largest size. A coupling is the size of eQVzz/h, for the isotope's tabulated quadrupole moment Q (Stone, IAEA, INDC(NDS)-0833, 2021).", "Spin–orbit coupling is left out, which can move the gradients at and beside Ta and In. In our tests it moved some heavy elements' by next to nothing, and Bi's in Bi₂Se₃ by over half."], "caution": "Some of these results are doubtful; see the notes after them.", "values": {"sites": {"Ta": {"Vzz_1e21_V_per_m2": -8.33, "asymmetry": 0.0, "isotope": "181Ta", "quadrupole_coupling_size_MHz": 639, "highest_NQR_line_MHz": 137}, "Nb": {"Vzz_1e21_V_per_m2": -8.15, "asymmetry": 0.54, "isotope": "93Nb", "quadrupole_coupling_size_MHz": 63.1, "highest_NQR_line_MHz": 10.3}, "In": {"Vzz_1e21_V_per_m2": 4.36, "asymmetry": 0.0, "Vzz_axis": "along c", "isotope": "115In", "quadrupole_coupling_size_MHz": 81.3, "highest_NQR_line_MHz": 13.6}}}, "structure": {"cell": {"a": 4.542, "c": 3.61}, "sites": [["Ta", "1a", 0, 0, 0], ["Nb", "2e", 0, 0.5, 0.5], ["In", "1c", 0.5, 0.5, 0]], "relaxed_in": "r²SCAN", "starting_structure": "a calculated one from the Alexandria database"}, "ground_state": {"method": "r²SCAN", "program": "dft", "energy_above_hull_meV_per_atom": 38, "magnetic_order": "none"}, "notes_on_the_results": {"notes": ["By Löwdin's projections, In's p orbital along the axis of Vzz holds 0.78 electrons, and the two across it 0.92 each on average. These counts move charge from anions to cations, so they compare only between sites with like neighbours, and to about 0.03 electron. In our tests an imbalance of under 0.2 electron followed the gradient poorly.", "At Ta and Nb, a coarser mesh of k-points may change the gradient by up to a quarter, or by 0.04 × 10²¹ V/m² where it is small.", "The remaining notes are on the crystal's structure and ground state.", "Another structure of this formula, one from Alexandria in space group P4/mmm too but with its atoms arranged differently, lies 33 meV per atom below the crystal."]}, "run_times": {"this_property": ["r²SCAN single point with electric field gradients (4 atoms, 13,608 k-points): 24 s on 16 vCPUs (Intel Xeon).", "r²SCAN single point with electric field gradients (4 atoms, 5,070 k-points): 22 s on 4 vCPUs (Intel Xeon).", "r²SCAN single point (4 atoms, 2,816 k-points): 29 s on 4 vCPUs (Intel Xeon).", "Together these used 9.8 vCPU-minutes."]}}